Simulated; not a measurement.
{"formula": "NaLaSe2", "space_group": "R-3m", "property": "Raman spectrum", "method": {"name": "harmonic modes at Γ, from force constants by displacements in r²SCAN+rVV10, and Born charges and Raman tensors by perturbation theory in r²SCAN, with Placzek's formula for a powder's areas at 532 nm and 300 K, off resonance", "program": "The DFT code, with our own scripts for the modes, their symmetries and their areas", "known_error": "In our tests on 40 insulators, half of 110 measured Raman lines were met within 1.4%, and nine in ten within 7%; the line of largest area was the one that is measured strongest in 8 of 10 crystals (whose spectra we took from memory), and no efficiency was set against a measured one."}, "notes": ["Strongest means of largest area. Widths aren't calculated, and a narrow line may stand taller.", "The remaining notes are on the crystal's structure and ground state.", "The gap in r²SCAN+rVV10 is typically 20 to 30% too narrow, by our tests."], "caution": "Some of these results are doubtful; see the notes after them.", "structure": {"cell": {"a": 4.351, "c": 20.517}, "sites": [["Na", "3a", 0, 0, 0], ["La", "3b", 0, 0, 0.5], ["Se", "6c", 0, 0, 0.2474]], "relaxed_in": "r²SCAN+rVV10", "starting_structure": "a calculated one from the Materials Project"}, "values": {"lines_allowed_by_symmetry": 2, "strongest_line_cm-1": 122, "strongest_line_percent_of_area": 55, "strongest_line_efficiency_1e-9_per_cm_per_sr": 470, "total_efficiency_1e-9_per_cm_per_sr": 850, "lines": [{"frequency_cm-1": 122, "symmetry": "Eg", "area_percent_of_strongest": 100, "kinetic_energy_and_motion": "Se 100%"}, {"frequency_cm-1": 151, "symmetry": "A1g", "area_percent_of_strongest": 82, "kinetic_energy_and_motion": "Se 100%"}], "optical_modes_by_where_symmetry_allows_them": {"Raman": "A1g + Eg", "infrared": "2A2u + 2Eu"}, "mean_electronic_permittivity": 5.37}, "ground_state": {"method": "r²SCAN+rVV10", "program": "dft", "energy_above_hull_meV_per_atom": 0, "magnetic_order": "none"}, "notes_on_the_results": {"notes": ["The line at 151 cm⁻¹ is 82% as strong as the strongest, so a small error could make them change places.", "With a least direct gap of only 2.97 eV in r²SCAN+rVV10, the Raman strengths are rough, and in our test a gap of 1.2 eV gave ZnO the wrong strongest line. They grow fast as a gap narrows, so any error in the gap shows in them, and a laser of 2.33 eV that is near the real gap, or above it, gives other strengths, by resonance.", "A separate calculation of its harmonic spectrum, by frozen waves, found no imaginary mode at its own wavevectors."]}, "run_times": {"this_property": ["r²SCAN+rVV10 finite-difference Γ-point phonons with their ground state (4 atoms, 196 k-points): 12 s on 16 vCPUs (Intel Xeon).", "r²SCAN DFPT permittivity and Born charges with their ground state (4 atoms, 196 k-points, further k-points of its own for the field's response): 28 s on 4 vCPUs (AMD EPYC).", "r²SCAN DFPT Raman tensors and χ⁽²⁾ with their ground state (4 atoms, 6×6×6 k-mesh, 8×8×8 k-mesh for the density and further k-points of its own for the field's response): 55 s on 16 vCPUs (Intel Xeon).", "Together these used 20 vCPU-minutes."]}}